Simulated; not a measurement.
{"formula": "BiSb3Te6", "space_group": "R3m", "property": "infrared spectrum", "method": {"name": "r²SCAN+rVV10, from the harmonic vibrations at Γ and the Born charges, with the response to a field in r²SCAN", "program": "dft", "known_error": "In our tests of r²SCAN on 200 measured infrared and Raman lines of 41 crystals, half of the frequencies were within 1.6% and nine in ten within 7%, soft ones worst, but no intensity was compared with a measurement."}, "notes": ["By symmetry, the optical modes are 9A1 + 9E, seen in both Raman and infrared spectra.", "Only a few kinds of bond are examined in naming a mode's motion, so it may also stretch others.", "The lines are at their harmonic, transverse frequencies. Stability away from Γ wasn't calculated. Intensities are areas, averaged over directions and for a mole of the formula as it's written. A relative one has the largest as 100. Brackets give the direction of the field that is absorbed. Only the main shares of the kinetic energy are given.", "r²SCAN can greatly overstate the polar distortion of a salt of Pb or Bi, and the frequencies and the static permittivity may then be well off.", "The remaining notes are on the crystal's structure and ground state.", "The ground state's two gaps alone don't show whether spin–orbit coupling has inverted the bands.", "Without spin–orbit coupling, the gap in r²SCAN+rVV10 of a compound of Pb, Bi or Po can be far wider than the real one, as it is in PbTe and Bi₂Te₃.", "With spin–orbit coupling a gap in r²SCAN+rVV10 is usually too narrow, unless the bands are inverted, so it needn't be nearer the real one than the gap without."], "caution": "Some of these results are doubtful; see the notes after them.", "structure": {"cell": {"a": 4.31, "c": 62.267}, "sites": [["Bi", "3a", 0, 0, 0], ["Sb", "3a", 0, 0, 0.1034], ["Sb", "3a", 0, 0, 0.4999], ["Sb", "3a", 0, 0, 0.6017], ["Te", "3a", 0, 0, 0.1937], ["Te", "3a", 0, 0, 0.2999], ["Te", "3a", 0, 0, 0.4097], ["Te", "3a", 0, 0, 0.6949], ["Te", "3a", 0, 0, 0.8017], ["Te", "3a", 0, 0, 0.9081]], "relaxed_in": "r²SCAN+rVV10", "starting_structure": "a calculated one from the Materials Project"}, "values": {"infrared_active_lines": 18, "strongest_line_cm-1": 63, "its_intensity_km_per_mol": 7316, "total_intensity_km_per_mol": 8000, "highest_polar_longitudinal_frequency_cm-1": 171, "lines": [{"frequency_cm-1": 15, "symmetry": "E (⊥ c)", "relative_intensity": 0, "raman_active": true, "kinetic_energy": "Te 45%, Sb 38%, Bi 17%"}, {"frequency_cm-1": 25, "symmetry": "A1 (∥ c)", "relative_intensity": 0, "raman_active": true, "kinetic_energy": "Te 57%, Sb 28%"}, {"frequency_cm-1": 41, "symmetry": "E (⊥ c)", "relative_intensity": 0, "raman_active": true, "kinetic_energy": "Te 38%, Bi 31%, Sb 31%"}, {"frequency_cm-1": 46, "symmetry": "E (⊥ c)", "relative_intensity": 0, "raman_active": true, "kinetic_energy": "Sb 57%, Te 41%"}, {"frequency_cm-1": 61, "symmetry": "A1 (∥ c)", "relative_intensity": 0, "raman_active": true, "kinetic_energy": "Te 58%, Sb 25%, Bi 17%"}, {"frequency_cm-1": 63, "symmetry": "E (⊥ c)", "relative_intensity": 100, "raman_active": true, "kinetic_energy": "Sb 49%, Te 43%", "motion": "stretches Sb–Te"}, {"frequency_cm-1": 68, "symmetry": "A1 (∥ c)", "relative_intensity": 0, "raman_active": true, "kinetic_energy": "Te 61%, Sb 32%"}, {"frequency_cm-1": 82, "symmetry": "E (⊥ c)", "relative_intensity": 0, "raman_active": true, "kinetic_energy": "Te 58%, Sb 33%", "motion": "stretches Sb–Te"}, {"frequency_cm-1": 103, "symmetry": "E (⊥ c)", "relative_intensity": 0, "raman_active": true, "kinetic_energy": "Te 99%"}, {"frequency_cm-1": 104, "symmetry": "E (⊥ c)", "relative_intensity": 0, "raman_active": true, "kinetic_energy": "Te 96%"}, {"frequency_cm-1": 109, "symmetry": "E (⊥ c)", "relative_intensity": 0, "raman_active": true, "kinetic_energy": "Te 61%, Sb 29%", "motion": "stretches Sb–Te"}, {"frequency_cm-1": 112, "symmetry": "A1 (∥ c)", "relative_intensity": 3, "raman_active": true, "kinetic_energy": "Te 97%", "motion": "stretches Sb–Te"}, {"frequency_cm-1": 113, "symmetry": "E (⊥ c)", "relative_intensity": 0, "raman_active": true, "kinetic_energy": "Te 61%, Sb 35%", "motion": "stretches Sb–Te"}, {"frequency_cm-1": 117, "symmetry": "A1 (∥ c)", "relative_intensity": 0, "raman_active": true, "kinetic_energy": "Te 100%"}, {"frequency_cm-1": 145, "symmetry": "A1 (∥ c)", "relative_intensity": 3, "raman_active": true, "kinetic_energy": "Te 54%, Bi 38%", "motion": "stretches Bi–Te"}, {"frequency_cm-1": 160, "symmetry": "A1 (∥ c)", "relative_intensity": 2, "raman_active": true, "kinetic_energy": "Sb 53%, Te 41%", "motion": "stretches Sb–Te"}, {"frequency_cm-1": 169, "symmetry": "A1 (∥ c)", "relative_intensity": 0, "raman_active": true, "kinetic_energy": "Sb 62%, Te 37%", "motion": "stretches Sb–Te"}, {"frequency_cm-1": 171, "symmetry": "A1 (∥ c)", "relative_intensity": 0, "raman_active": true, "kinetic_energy": "Sb 63%, Te 37%", "motion": "stretches Sb–Te"}]}, "ground_state": {"method": "r²SCAN+rVV10", "program": "dft", "energy_above_hull_meV_per_atom": 0, "magnetic_order": "none"}, "notes_on_the_results": {"notes": ["The Born charges, as means over directions and each element's atoms, are 6.35 for Bi, 6.93 for Sb and −4.52 for Te. A line's dipole needn't follow from the mean Born charges, since their principal values run from 3.69 to 7.67 for Bi, from 2.95 to 9.04 for Sb and from −6.62 to −0.83 for Te.", "The lowest vibration at Γ, at 15 cm⁻¹, is too near zero to tell whether the crystal would distort.", "Spin–orbit coupling more than halves the gap in r²SCAN+rVV10, so these values, which leave it out, may be far off."]}, "run_times": {"this_property": ["r²SCAN+rVV10 finite-difference Γ-point phonons with their ground state (10 atoms, 169 k-points): 2.5 min on 16 vCPUs (AMD EPYC).", "r²SCAN DFPT permittivity and Born charges with their ground state (10 atoms, 169 k-points, further k-points of its own for the field's response): 1.8 min on 16 vCPUs (AMD EPYC).", "Together these used 70 vCPU-minutes."]}}